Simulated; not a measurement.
{"formula": "Sc3CoRu2Ga3", "space_group": "P-62m", "property": "orbital make-up of the electronic states", "method": {"name": "r²SCAN, with Löwdin's projections of the states", "program": "our DFT code", "known_error": "In our tests on 61 crystals, our DFT code and VASP agreed within 0.05 eV on a centre and 1 point on a share nine times in ten, but another choice of orbitals often changes a share by 10 to 60% of itself, and typically moves a centre by 0.1 eV, or by 0.3 for an early metal's d and 0.7 for a metal's p."}, "notes": ["Our DFT code projects the states on free atoms' orbitals, made orthogonal by Löwdin's method, and our own script averages over energy, so counts and shares are approximate.", "A shell's centre is the mean energy of the middle 80% of its filled states, over all its element's atoms, and its marks are the means around their 10% and 90% points. Its count includes its share of the bonds, so a formally empty shell has one too.", "Energies are from the Fermi level, and states are counted down to −12 eV, or −17 for Sc 3d, Ga 4s and Ga 4p. A shell may have gaps between its marks, so its centre is a mean and needn't be a level. Weight in a distant band can pull a mark far out, and the centre too.", "Densities of states are of both spins, and are converged to about 5%, except beside narrow peaks and in dips. Those at the Fermi level are averaged over about 0.1 eV, so beside a steep edge they take in its tail.", "The rest of the states lies in shells that aren't named, such as most elements' outer s, or in no orbital, as between the atoms. Most metals' empty p shells aren't projected on, so their neighbours' counts and shares take in part of that weight.", "The d shell of Sc is wide enough to take in part of the neighbours' states, so its weight in the filled states and at the Fermi level can be too high.", "The remaining notes are on the crystal's structure and ground state.", "r²SCAN puts the magnetic metals Cr, Fe and Co too low in energy beside many of their compounds, so one that has been made can seem unstable, most of all where that element is among its competing phases.", "r²SCAN can give a metal moments that are too large, or that the real one lacks, and can choose the wrong order."], "caution": "The crystal's structure or ground state is in some doubt; see the notes after the results.", "values": {"filled_shells": {"Sc 3d": {"electrons_per_atom": 1.8, "centre_eV": -2.07, "lower_mark_eV": -5.0, "upper_mark_eV": -0.4}, "Co 3d": {"electrons_per_atom": 7.9, "centre_eV": -1.6, "lower_mark_eV": -3.1, "upper_mark_eV": -0.7}, "Ru 4d": {"electrons_per_atom": 7.6, "centre_eV": -2.03, "lower_mark_eV": -3.4, "upper_mark_eV": -0.9}, "Ga 4s": {"electrons_per_atom": 1.2, "centre_eV": -6.64, "lower_mark_eV": -8.6, "upper_mark_eV": -2.5}, "Ga 4p": {"electrons_per_atom": 2.3, "centre_eV": -2.89, "lower_mark_eV": -6.0, "upper_mark_eV": -0.6}}, "states_at_the_fermi_level_per_eV_per_atom": 0.63, "mean_states_per_eV_per_atom_in_ranges_from_the_fermi_level": {"−1.5 to 0 eV": 0.93, "−0.3 to 0 eV": 0.6, "0 to 0.3 eV": 0.67, "0 to 1.5 eV": 0.53}, "shares_at_the_fermi_level_percent": {"Sc 3d": 32, "Ga 4p": 26, "Ru 4d": 21, "Co 3d": 11, "Ga 4s": 2, "the rest": 9}, "states_at_the_fermi_level_per_eV_per_atom_of_its_element": {"Sc 3d": 0.6, "Co 3d": 0.6, "Ru 4d": 0.58, "Ga 4s": 0.042, "Ga 4p": 0.49}}, "structure": {"cell": {"a": 7.073, "c": 3.336}, "sites": [["Sc", "3f", 0.3933, 0, 0], ["Co", "1a", 0, 0, 0], ["Ru", "2d", "1/3", "2/3", 0.5], ["Ga", "3g", 0.7386, 0, 0.5]], "relaxed_in": "r²SCAN", "starting_structure": "a calculated one from the Alexandria database"}, "ground_state": {"method": "r²SCAN", "program": "our DFT code", "energy_above_hull_meV_per_atom": 84, "magnetic_order": "ferromagnetic", "kind_of_order_is_decided_in_this_method": false}, "notes_on_the_results": {"notes": ["Within 1.5 eV of the Fermi level the density of states, per eV and atom and averaged over about 0.1 eV, is highest (1.72) at the lower end of that range. Within 1.5 eV of the Fermi level it is lowest (0.23) at the upper end of that range.", "The remaining notes are on the crystal's structure and ground state.", "The magnetic order is undecided, since the lowest states are too close to rank with confidence."]}, "run_times": {"this_property": ["Our DFT code, r²SCAN single point with density of states (9 atoms, 396 k-points, 2,420-point k-mesh for the density of states, spin-polarised): 67 s on 16 vCPUs (AMD EPYC)."]}}